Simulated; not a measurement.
{"formula": "Dy2O2S", "space_group": "P-3m1", "property": "large polarons", "method": {"name": "r²SCAN, by Fröhlich's model and Feynman's solution of it, from the band masses, the Born charges and the vibrations at Γ", "program": "our DFT code", "known_error": "In our tests on six simple semiconductors and halides, the electrons' coupling lay within 20% of the value that follows from measurements in five (listed by Devreese, arXiv:cond-mat/0004497) and was half of it in CuCl (whose measured phonon we took from memory), and holes, edges of d or f bands and compounds of Pb, Bi or Po weren't tested; none of those tests used our PAW files with 4f in the core."}, "notes": ["With 4f held in the core, the band edges are those of the other electrons, and the real crystal may have a 4f level between them.", "Masses are in electron masses, at the polar phonons' energy from each band edge, and α is the Fröhlich coupling. The model leaves out short-range forces, which can trap a carrier whatever its α.", "The remaining notes are on the crystal's structure and ground state.", "Dy is calculated as trivalent, with its 4f electrons held in the core, so their moment and levels are left out. Its PAW file is pslibrary's, regenerated with an added f projector that was set by agreement with VASP.", "The gap in r²SCAN is usually too narrow, but the 4f levels that are left out, above all Pr's and Tb's, can really lie inside a wide gap, and make the real one narrower still."], "caution": "The crystal's structure or ground state is in some doubt; see the notes after the results.", "values": {"electron_frohlich_coupling": 1.66, "electron_polaron_binding_meV": 98, "electron_polaron_mass_m_e": 0.91, "hole_frohlich_coupling": 2.37, "hole_polaron_binding_meV": 142, "hole_polaron_mass_m_e": null, "mean_longitudinal_polar_phonon_meV": 58}, "structure": {"cell": {"a": 3.786, "c": 6.583}, "sites": [["Dy", "2d", "1/3", "2/3", 0.283], ["O", "2d", "1/3", "2/3", 0.6289], ["S", "1a", 0, 0, 0]], "relaxed_in": "r²SCAN", "starting_structure": "a calculated one from the Materials Project"}, "ground_state": {"method": "r²SCAN", "program": "our DFT code", "energy_above_hull_meV_per_atom": 0, "magnetic_order_without_4f_moments": "none"}, "notes_on_the_results": {"notes": ["ε∞ is 4.78 and ε₀ is 13.0, and 1/ε∞ − 1/ε₀, as a mean over directions, is 0.132. The longitudinal polar modes that screen most lie between 34 and 69 meV.", "Electrons, at K: the conductivity mass is 0.66, and α uses ⟨√m⟩² = 0.65. Summed over the polar modes, α is 1.66, and with a mean phonon of 58 meV the length √(ħ/2mω) is 10.1 Å. The polaron is bound by 97.8 meV, and its mass is 0.91.", "Holes, at A: the conductivity mass is 1.2, and α uses ⟨√m⟩² = 1.3, over 2 bands. Summed over the polar modes, α is 2.37, and with a mean phonon of 58 meV the length √(ħ/2mω) is 7.0 Å. The polaron is bound by 142 meV, and its mass is 2.1. With the band's anisotropy, the coupling adds to the polaron's mass, to first order, as α = 2.83 would in a round band. The bands' mixing, which is left out, would make the polaron heavier. By direction and band, the masses run from about 0.54 to 10 or more, so one mass stands for them only roughly. The conductivity mass and the polaron's mass are unsure, since they depend on how the band is interpolated and averaged between the calculated directions. The band is no ellipsoid, and by a rough estimate its warping could change the polaron's mass by over a fifth. So the polaron's mass counts as no value.", "Each band within 0.12 eV of an edge is calculated out to 0.4 Å⁻¹ from it, and interpolated smoothly between the calculated directions. The conductivity mass is from the carriers' mean squared speed in those bands, by Boltzmann's weights. Their kT is set to two fifths of the phonons' energy, so that a parabolic band's current would be carried at that energy.", "For the coupling and the range of masses, a band is taken as a parabola in each direction, which understates α and the polaron's mass where it flattens further out. Where it doesn't reach the phonons' energy, the parabola is fitted where it comes nearest to that, and is rough. In the coupling, a split-off band counts by its Boltzmann factor at 300 K, or is left out if it's over 0.04 eV away and flat in some direction. A polaron's mass is the conductivity mass times the factor that Feynman's whole solution gives for the ellipsoid that best fits its band.", "The remaining notes are on the crystal's structure and ground state.", "Learned potentials relaxed some other structures of this formula and put them higher, and DFT didn't calculate them, so one may still be lower."]}, "run_times": {"this_property": ["Our DFT code, r²SCAN DFPT Γ-point phonons, permittivity and Born charges with their ground state (5 atoms, 144 k-points, 144-point k-mesh for the field's response in a reduced basis, 400-point k-mesh for the sum of the electric susceptibility): 2.0 min on 4 vCPUs (Intel Xeon).", "Our DFT code, r²SCAN single point with band energies, 2 runs (5 atoms, 144 k-points): 6 s (bands at 56 k-points) and 7 s (bands at 70 k-points) on 4 vCPUs (Intel Xeon).", "Together these used 8.7 vCPU-minutes."]}}